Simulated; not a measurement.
{"material": "amorphous SiO₂/largely crystalline HfO₂ with an oxide layer of 75% Ti and 25% Li", "family": "dipole layers between amorphous silica and largely crystalline hafnia", "design": {"dopant": "Li", "codopant": "Ti", "share": 75}, "added_cations_1e14_per_cm2": {"Li": 1.81, "Ti": 5.44}, "method": "Learned potentials made this structure. NEP89 quenched the two films, and PET-MAD relaxed them, and then, with every mass set to 25 u, melted the middle of the stack at 5000 K, held it at 3200 K for 4.5 ps, cooled it to 1400 K in 9 ps and then to 100 K, and relaxed it. r²SCAN at 500 eV (PAW, Γ point, dipole correction) then relaxed it for up to 12 steps, towards 0.12 eV/Å. Atoms tagged 0 stayed where the potentials put them, and those tagged 2 moved as one body. The undoped stacks' and crystalline oxides' values were calculated beforehand in the DFT code, with the same PAW files. A threshold shift is the vacuum step of a blank, which is the same stack with a layer of HfO₂, less this stack's.", "check_against_measurements": "This method missed its check: for six elements, differences between mean shifts were 0.32 V off, where 0.25 was allowed and predicting no change gives 0.44. That supports a large change's direction, and not its size. The other quantities are unchecked. No measured shift was compared for Li. Measured with Ti alone, in other stacks: about +0.25 V for 1 nm of its oxide (Maeng et al., Applied Physics Letters 96, 082905, 2010).", "limits": "There is no silicon channel, gate metal or fixed charge, and the layer was put at the interface by hand. The potentials have no explicit long-range electrostatics. PET-MAD's energies favour large dipoles more than r²SCAN's do, so it probably exaggerates differences between layers. The slab's free faces can set its gap. The melt's height is fixed by an assumed volume for each oxide, which the added thickness mostly repeats.", "note": "This is one small glass. Its step scatters from glass to glass by 0.6 to 1.2 V, depending on the layer, so only the mean of many is a prediction. A state's shares are as the DFT code divides it among the atoms, and another division would give other shares.", "zero_of_the_shifts": "The blank only adds HfO₂ to HfO₂, which should shift nothing, yet its vacuum step lies 0.26 ± 0.05 V from that of the stack with no layer, for an unknown cause. So the zero of these shifts is unsure by about that much, and those from the blank were mostly more negative than the measured ones.", "threshold_shift_of_all_cells_V": {"mean": -0.454, "standard_error": 0.077, "cells": 128, "mean_from_the_stack_with_no_layer": -0.189}, "r2SCAN": {"vacuum_step_hafnia_less_silica_eV": -1.921, "slab_gap_eV": 3.44, "highest_filled_state_shares": {"O": 0.94, "Si": 0.01, "Hf": 0.02, "Ti": 0.02, "Li": 0.0}, "lowest_empty_state_shares": {"O": 0.22, "Si": 0.0, "Hf": 0.08, "Ti": 0.7, "Li": 0.0}, "threshold_shift_V": 0.506, "largest_force_left_eV_per_angstrom": 0.07, "dopants": {"Li": {"effective_coordination_number": 3.41, "oxygen_bond_angstrom": 1.945, "share_of_its_oxygens_on_Si": 0.29, "share_of_its_oxygens_on_Hf": 1.0}, "Ti": {"effective_coordination_number": 4.3, "oxygen_bond_angstrom": 1.863, "share_of_its_oxygens_on_Si": 0.08, "share_of_its_oxygens_on_Hf": 0.83}}, "Si_O_Si_bridges": 45, "oxygens_on_one_Si": 6, "O_O_bonds": 0}, "structure_from_the_learned_potentials": {"cell_angstrom": [10.5, 10.5, 29.0], "elements": "O O O O O Si Si O Si Si Si O Si Si O O O Si O Si Si O O Si Si Si O O O O O Si O O O O O O O O Si O O O Si O O O O O O O O Si O O O Si Si O Si Si Si O Si O Si O O O O O Hf O O O Hf O Hf O O O O O O O Hf O O O Hf Hf O O O O Hf O O O O O O Hf Hf O Hf O Hf O O Hf O O Hf Hf O O Hf O Hf O Hf O Hf O Hf O O Hf O Hf O O Hf O O O O O O O Hf Hf Ti Ti Ti Li Li O O O O O O O O Ti O Ti O O Ti O O", "tags": "101011000000111100101101001100010011001110100001010111001011010010110110211222221212112212212221212111111112222111222112211211122212121221211211111111111111111111111", "positions_angstrom": [[6.54, 1.407, 15.455], [6.463, 9.793, 5.487], [6.392, 7.493, 12.242], [7.145, 3.904, 5.868], [6.694, 3.452, 17.86], [9.279, 0.753, 9.221], [5.062, 9.721, 6.325], [4.737, 3.018, 6.411], [2.286, 0.317, 6.405], [1.471, 7.931, 7.674], [6.609, 5.971, 8.76], [3.157, 4.156, 8.141], [1.982, 5.718, 12.114], [9.492, 5.856, 11.388], [1.185, 8.13, 9.273], [5.715, 5.013, 12.566], [5.326, 6.929, 8.386], [5.747, 4.28, 6.603], [2.484, 7.17, 12.589], [3.699, 2.698, 7.601], [0.018, 8.524, 10.336], [4.819, 2.91, 11.42], [3.79, 0.089, 5.769], [5.504, 3.424, 12.801], [8.681, 3.822, 6.436], [6.807, 9.943, 8.754], [9.747, 9.875, 9.91], [4.54, 9.06, 11.708], [4.597, 8.189, 6.215], [6.177, 4.528, 8.154], [0.676, 4.201, 8.78], [3.889, 2.092, 10.381], [8.748, 3.639, 8.056], [8.982, 10.395, 5.548], [0.366, 5.652, 12.206], [6.785, 5.823, 10.319], [1.889, 9.407, 7.116], [8.011, 6.479, 8.04], [9.781, 2.112, 9.948], [7.637, 0.766, 9.211], [2.158, 4.21, 9.435], [4.516, 2.015, 8.82], [4.668, 3.423, 14.213], [9.978, 0.842, 7.764], [9.97, 1.032, 6.148], [5.452, 10.163, 7.864], [8.366, 7.775, 5.725], [2.443, 2.841, 10.244], [2.732, 6.909, 7.422], [9.528, 7.239, 10.532], [0.962, 0.732, 5.541], [2.533, 9.781, 13.213], [3.49, 0.733, 11.134], [1.596, 8.488, 13.012], [9.45, 2.54, 5.789], [2.49, 1.681, 7.278], [4.816, 0.511, 13.532], [7.912, 9.303, 6.066], [6.13, 8.897, 11.524], [6.532, 8.934, 9.962], [9.066, 6.73, 6.78], [6.774, 5.999, 11.916], [4.341, 6.862, 7.076], [4.889, 5.607, 6.171], [3.859, 10.328, 12.442], [9.337, 5.275, 6.098], [9.751, 3.604, 9.306], [7.472, 8.4, 14.918], [0.046, 7.358, 7.11], [2.404, 5.372, 10.573], [9.246, 4.599, 10.435], [7.828, 9.237, 7.7], [9.608, 9.412, 21.973], [4.362, 6.069, 19.702], [9.745, 6.552, 17.028], [0.221, 0.662, 21.694], [6.94, 7.662, 23.064], [5.788, 2.412, 23.503], [4.349, 2.41, 21.984], [2.98, 9.404, 23.446], [2.362, 3.586, 15.855], [0.536, 5.913, 23.509], [2.32, 6.419, 16.171], [5.789, 5.916, 23.503], [0.742, 8.172, 14.357], [7.966, 1.858, 19.194], [6.94, 4.163, 23.069], [2.979, 5.907, 23.457], [3.169, 8.585, 18.122], [0.222, 4.161, 21.697], [9.605, 2.413, 21.976], [10.014, 7.632, 18.782], [2.943, 0.661, 21.498], [5.469, 4.16, 21.687], [2.98, 2.403, 23.462], [9.673, 4.128, 17.89], [9.607, 5.913, 21.972], [2.684, 4.02, 18.766], [0.536, 2.41, 23.513], [6.705, 5.38, 19.449], [5.563, 7.656, 17.61], [0.861, 1.689, 15.231], [8.942, 0.784, 17.121], [3.794, 5.025, 15.179], [0.853, 4.351, 19.332], [6.936, 2.702, 12.953], [6.687, 10.153, 14.277], [5.47, 7.659, 21.678], [4.351, 5.908, 21.983], [2.946, 7.648, 21.497], [8.227, 2.416, 23.441], [8.202, 4.032, 19.315], [8.588, 0.543, 14.204], [9.922, 9.549, 19.711], [1.688, 7.658, 23.082], [1.687, 4.157, 23.089], [8.196, 4.162, 21.484], [1.316, 6.35, 18.983], [3.112, 6.659, 18.118], [8.196, 0.666, 21.484], [6.937, 0.663, 23.067], [9.574, 5.694, 19.869], [9.889, 0.892, 18.87], [8.227, 9.413, 23.434], [4.94, 4.227, 18.848], [6.094, 0.577, 17.808], [4.583, 9.728, 17.325], [2.944, 4.15, 21.505], [0.537, 9.41, 23.51], [4.353, 9.409, 21.975], [5.516, 9.426, 19.777], [1.689, 0.658, 23.085], [1.089, 1.507, 18.088], [0.224, 7.663, 21.688], [6.319, 0.832, 19.747], [5.789, 9.412, 23.496], [8.228, 5.916, 23.436], [8.055, 7.879, 18.713], [8.198, 7.66, 21.481], [0.564, 8.528, 17.202], [7.414, 5.833, 16.075], [5.467, 0.662, 21.682], [0.86, 3.602, 14.32], [6.345, 7.468, 19.444], [2.038, 1.889, 16.594], [7.412, 1.879, 16.939], [8.361, 2.297, 13.998], [4.634, 1.644, 15.01], [9.984, 0.237, 15.453], [9.874, 2.932, 13.24], [3.509, 0.829, 16.567], [5.011, 2.358, 19.834], [6.969, 9.981, 12.324], [8.448, 3.153, 15.696], [2.389, 4.684, 13.346], [5.242, 9.215, 15.591], [10.402, 5.151, 15.085], [0.655, 7.255, 15.951], [4.41, 5.088, 17.124], [8.955, 4.976, 16.258], [0.617, 8.822, 11.789], [8.287, 5.782, 12.46], [6.296, 7.356, 15.775], [4.99, 6.529, 14.827], [10.08, 2.712, 19.931]]}, "structure_after_r2SCAN": {"cell_angstrom": [10.5, 10.5, 29.0], "elements": "O O O O O Si Si O Si Si Si O Si Si O O O Si O Si Si O O Si Si Si O O O O O Si O O O O O O O O Si O O O Si O O O O O O O O Si O O O Si Si O Si Si Si O Si O Si O O O O O Hf O O O Hf O Hf O O O O O O O Hf O O O Hf Hf O O O O Hf O O O O O O Hf Hf O Hf O Hf O O Hf O O Hf Hf O O Hf O Hf O Hf O Hf O Hf O O Hf O Hf O O Hf O O O O O O O Hf Hf Ti Ti Ti Li Li O O O O O O O O Ti O Ti O O Ti O O", "tags": "101011000000111100101101001100010011001110100001010111001011010010110110211222221212112212212221212111111112222111222112211211122212121221211211111111111111111111111", "positions_angstrom": [[6.767, 1.593, 15.356], [6.463, 9.793, 5.487], [6.547, 7.558, 12.249], [7.145, 3.904, 5.868], [6.961, 3.66, 17.728], [9.262, 0.777, 9.214], [5.062, 9.721, 6.325], [4.737, 3.018, 6.411], [2.286, 0.317, 6.405], [1.471, 7.931, 7.674], [6.609, 5.971, 8.76], [3.157, 4.156, 8.141], [2.096, 5.834, 12.02], [9.579, 5.889, 11.403], [1.198, 8.152, 9.268], [5.762, 5.105, 12.548], [5.326, 6.929, 8.386], [5.747, 4.28, 6.603], [2.567, 7.307, 12.45], [3.699, 2.698, 7.601], [0.067, 8.603, 10.341], [4.887, 2.988, 11.386], [3.79, 0.089, 5.769], [5.613, 3.498, 12.743], [8.681, 3.822, 6.436], [6.807, 9.943, 8.754], [9.725, 9.894, 9.892], [4.687, 9.141, 11.741], [4.597, 8.189, 6.215], [6.177, 4.528, 8.154], [0.676, 4.201, 8.78], [3.931, 2.152, 10.381], [8.748, 3.639, 8.056], [8.982, 10.395, 5.548], [0.486, 5.686, 12.179], [6.833, 5.853, 10.317], [1.889, 9.407, 7.116], [8.011, 6.479, 8.04], [9.765, 2.133, 9.953], [7.62, 0.784, 9.194], [2.163, 4.234, 9.421], [4.516, 2.015, 8.82], [4.818, 3.502, 14.179], [9.978, 0.842, 7.764], [9.97, 1.032, 6.148], [5.452, 10.163, 7.864], [8.366, 7.775, 5.725], [2.477, 2.898, 10.279], [2.732, 6.909, 7.422], [9.606, 7.315, 10.631], [0.962, 0.732, 5.541], [2.701, 9.871, 13.238], [3.572, 0.796, 11.15], [1.723, 8.63, 12.931], [9.45, 2.54, 5.789], [2.49, 1.681, 7.278], [5.013, 0.646, 13.471], [7.912, 9.303, 6.066], [6.264, 8.945, 11.516], [6.577, 8.912, 9.942], [9.066, 6.73, 6.78], [6.867, 6.054, 11.907], [4.341, 6.862, 7.076], [4.889, 5.607, 6.171], [4.014, 10.422, 12.449], [9.337, 5.275, 6.098], [9.748, 3.623, 9.308], [7.724, 8.589, 14.822], [0.046, 7.358, 7.11], [2.455, 5.453, 10.48], [9.294, 4.66, 10.425], [7.828, 9.237, 7.7], [9.896, 9.635, 21.835], [4.637, 6.283, 19.573], [9.976, 6.733, 16.927], [0.508, 0.885, 21.555], [7.227, 7.885, 22.926], [6.076, 2.635, 23.365], [4.636, 2.633, 21.845], [3.268, 9.627, 23.307], [2.544, 3.809, 15.768], [0.824, 6.136, 23.371], [2.585, 6.625, 16.035], [6.076, 6.138, 23.365], [0.856, 8.294, 14.256], [8.231, 2.058, 19.035], [7.228, 4.386, 22.931], [3.266, 6.13, 23.319], [3.413, 8.787, 18.005], [0.509, 4.383, 21.558], [9.893, 2.635, 21.838], [10.258, 7.838, 18.66], [3.231, 0.884, 21.36], [5.756, 4.383, 21.549], [3.267, 2.626, 23.324], [9.914, 4.31, 17.735], [9.894, 6.135, 21.834], [2.978, 4.224, 18.664], [0.824, 2.632, 23.375], [6.989, 5.608, 19.309], [5.794, 7.834, 17.504], [1.113, 1.862, 15.092], [9.216, 0.989, 16.984], [4.026, 5.208, 15.058], [1.138, 4.536, 19.163], [7.082, 2.836, 12.836], [6.934, 10.329, 14.177], [5.758, 7.881, 21.54], [4.639, 6.131, 21.844], [3.234, 7.871, 21.359], [8.515, 2.639, 23.303], [8.482, 4.249, 19.179], [8.808, 0.758, 14.063], [10.191, 9.768, 19.578], [1.976, 7.88, 22.944], [1.974, 4.38, 22.951], [8.484, 4.385, 21.346], [1.582, 6.526, 18.809], [3.387, 6.867, 17.977], [8.484, 0.889, 21.346], [7.225, 0.886, 22.928], [9.851, 5.904, 19.73], [10.15, 1.112, 18.729], [8.515, 9.636, 23.296], [5.218, 4.443, 18.713], [6.344, 0.783, 17.694], [4.833, 9.933, 17.232], [3.231, 4.373, 21.367], [0.825, 9.633, 23.372], [4.641, 9.632, 21.837], [5.754, 9.642, 19.644], [1.976, 0.881, 22.946], [1.33, 1.805, 17.967], [0.512, 7.886, 21.55], [6.587, 1.049, 19.609], [6.076, 9.635, 23.358], [8.516, 6.139, 23.298], [8.304, 8.124, 18.568], [8.486, 7.883, 21.343], [0.807, 8.717, 17.09], [7.643, 6.024, 15.964], [5.754, 0.885, 21.543], [1.069, 3.772, 14.202], [6.611, 7.675, 19.318], [2.28, 2.094, 16.455], [7.678, 2.091, 16.798], [8.576, 2.506, 13.83], [4.862, 1.758, 14.958], [10.213, 0.456, 15.303], [10.098, 3.113, 13.093], [3.758, 1.028, 16.477], [5.299, 2.583, 19.708], [7.143, 10.054, 12.239], [8.698, 3.346, 15.537], [2.599, 4.833, 13.236], [5.505, 9.412, 15.51], [10.652, 5.336, 14.976], [0.89, 7.418, 15.86], [4.669, 5.264, 16.986], [9.194, 5.174, 16.123], [0.752, 9.034, 11.726], [8.37, 5.792, 12.473], [6.53, 7.55, 15.674], [5.216, 6.726, 14.735], [10.321, 2.932, 19.799]]}, "run_times": ["melt and quench of 2 cells with the learned potential PET-MAD, 64 runs (165 atoms): 2,270 to 5,485 s each on 4 vCPUs (AMD EPYC, Intel Xeon).", "r²SCAN relaxation, 128 runs (165 atoms): 124 to 843 s each on 16 vCPUs (AMD EPYC, Intel Xeon).", "HSE06 single point, 4 runs (165 atoms): 485 to 1,230 s each on 16 vCPUs (AMD EPYC, Intel Xeon)."]}